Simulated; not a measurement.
{"formula": "LiVO(PO4)", "space_group": "Pnma", "property": "surface energy and band edges", "of": {"face": "(1 0 0)", "terminations": ["O, with O at 0.49 Å, 2 Li at 0.84 Å and O at 1.67 Å beneath it as cut", "O, with O2P at 1.29 Å beneath it as cut"]}, "method": {"name": "r²SCAN+U (U = 1 eV on V) on a slab, with HSE06 for the band edges that are marked so", "program": "dft", "known_error": "Magnets with a gap are untested, and on ten faces of other crystals ionisation energies were on average 0.8 eV too low in r²SCAN and 0.4 eV off in HSE06, and up to 1.7 and 1.1 too low. No slab in those tests had a U."}, "notes": ["The slab was started in the crystal's magnetic order, and no other was tried at the face.", "The band edges are the crystal's own, and leave out the face's states in the gap, which either side may hold.", "The moments are sizes, for each element's outermost atoms, however deep those lie. Each is within a sphere whose radius is about 0.4 of its atom's shortest bond, so a change in that bond at the face changes the value by that alone.", "The cut isn't flat, but goes round some atoms.", "The cut breaks 8.8 Li–O (2.04 to 2.17 Å) and 8.8 V–O (1.65 to 2.28 Å) bonds per nm², for the two new faces together.", "The slab's two sides differ, so its energy and stress are their means, and any pair of numbers is in the order of the terminations.", "The slab is bare and stoichiometric. A learned potential (PET-OMat) chose its cut and starting positions, from which r²SCAN+U relaxed it, with its middle held. A reconstruction may have been missed.", "The remaining notes are on the crystal's structure and ground state.", "r²SCAN+U can choose the wrong magnetic order, or give one to a crystal that really has none.", "A U can give moments to a compound with one d electron that really has none, as it does the metal SrVO₃, and VO₂, whose ions really pair."], "caution": "Some of these results are doubtful; see the notes after them.", "structure": {"cell": {"a": 7.374, "b": 6.297, "c": 7.215}, "sites": [["Li", "4a", 0, 0, 0], ["V", "4c", 0.1716, 0.25, 0.2792], ["P", "4c", 0.3744, 0.25, 0.8742], ["O", "4c", 0.0467, 0.25, 0.5097], ["O", "4c", 0.2035, 0.25, -0.0012], ["O", "4c", 0.3864, 0.25, 0.3413], ["O", "8d", 0.1286, 0.5555, 0.245]], "relaxed_in": "r²SCAN+U (U = 1 eV on V)", "starting_structure": "a calculated one from the Materials Project", "slab": {"atoms": 96, "thickness_A": 22.1, "surface_cell": {"a": 6.3, "b": 7.21, "gamma": 90.0}}}, "values": {"mean_surface_energy_J_per_m2": 1.06, "ionisation_energy_eV": [6.35, 6.44], "electron_affinity_eV": [4.57, 4.66], "ionisation_energy_hse06_eV": [7.49, 7.59], "electron_affinity_hse06_eV": [4.08, 4.19], "filled_surface_states_above_valence_top_eV": 0.25, "empty_surface_states_below_conduction_bottom_eV": 0.42, "mean_tensile_surface_stress_averaged_over_directions_N_per_m": 1.8, "outer_atoms_move_out_from_slab_middle_A": [{"O": -1.39}, {"O": -0.77}], "moment_within_spheres_of_topmost_atoms_μB": [{"V": 0.0}, {"V": 0.7}], "their_moment_within_spheres_in_the_crystal_μB": [{"V": 0.73}, {"V": 0.73}]}, "ground_state": {"method": "r²SCAN+U", "program": "dft", "energy_above_hull_meV_per_atom": 0, "magnetic_order": "antiferromagnetic"}, "notes_on_the_results": {"notes": ["Relaxing forms new V–O bonds of 1.58 Å in place of severed ones.", "It moves O atoms by up to 2.9 Å, so the values are of a face that has rearranged, and may no longer end as it was cut.", "In HSE06 the crystal and the slab may have their open shells in different states, so its band edges are less sure.", "In the slab's middle, the orbitals that have a U started from the crystal's own filling. Near its faces they went on from a thinner slab's, which had started from that too. The free atoms were slightly shaken. Some or all of the outer V ions ended in another filling than the crystal's. The outer ions' other fillings weren't searched, and one may lie lower."]}, "run_times": {"this_property": ["The learned potential PET-OMat, first guess at the structure, which DFT may not use (32 atoms): 13 s on 4 vCPUs (AMD EPYC).", "The learned potential PET-OMat, screening and relaxations of candidate slabs, 4 runs: from 2.1 min (at most 96 atoms, 1 face) to 14 min (at most 200 atoms, 6 faces) on 16 vCPUs, summing to 34 min.", "r²SCAN+U relaxation in a fixed cell, 9 runs (spin-polarised): from 44 s (32 atoms, 40 k-points, 6 steps) to 4.5 min (96 atoms, 9 k-points, cell with vacuum, 7 steps) on 16 vCPUs (AMD EPYC), summing to 20 min.", "r²SCAN+U single point, 14 runs (spin-polarised): from 18 s (32 atoms, 48 k-points) to 4.6 min (96 atoms, 12 k-points, cell with vacuum) on 16 vCPUs, summing to 16 min.", "r²SCAN+U single point with band energies, 4 runs (spin-polarised): from 14 s (32 atoms, 36 k-points, bands at 1 k-point) to 5.0 min (96 atoms, 12 k-points, bands at 20 k-points, cell with vacuum) on 16 vCPUs, summing to 11 min.", "HSE06 single point with band energies (32 atoms, 36 k-points, bands at 2 k-points, spin-polarised): 96 s on 16 vCPUs (AMD EPYC).", "HSE06 single point, 3 runs (64 atoms, 4 k-points, spin-polarised, cell with vacuum): 31 to 68 min each on 16 vCPUs (AMD EPYC), summing to 2.5 h.", "Together these used 61 vCPU-hours.", "These runs were for 3 cuts of its faces together."]}}